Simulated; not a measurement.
{"fragment": "CH2N", "formula": "CH2N", "face": "HfSi(210)", "about": "Part of a network of reactions for the thermal atomic layer deposition of HfSi on itself. The slab was cut from the crystal at rev-vdW-DF2's lattice (a = 6.878, b = 3.778, c = 5.234 Å), and is 6.0 Å thick, with its lowest 42% of atoms held and Si outermost. In rev-vdW-DF2 it had the lowest surface energy of 39 endings of 9 low-index faces that aren't polar, each in its smallest cell, at chemical potentials midway between those of the film's equilibria with its two neighbouring solids. In rev-vdW-DF2's tests of this slab with Cl, CO and an adatom, a finer k-mesh than the energies' moved an energy of adsorption by up to 0.004 eV (0.2%), a wider cell (where the site was the same) by 0.009 eV (0.5%), and more held layers by 0.07 eV (4.1%), where the percentages are of those energies' mean size.", "method": "Plane-wave PAW DFT. rev-vdW-DF2 made the structures and vibrations, from starts that learned potentials proposed, and r²SCAN+rVV10, optB88-vdW and RPBE are single points on those structures. optB88-vdW is close kin to rev-vdW-DF2, so their agreement shows little, and RPBE has no dispersion, so it binds large fragments too weakly. A star marks what is adsorbed. Each fragment is alone in its cell on a clean face, where a film that grows is crowded and rough. Energies are electronic, with no zero-point energy unless they say so. The slab is Hf24Si24, with its lowest 20 atoms held, in a cell of 1.07 nm² by 22.5 Å, with a dipole correction. Its k-mesh is 2×2 shifted for structures and 3×3 for energies, which are extrapolated from a Gaussian smearing of 0.2 eV. Each energy had a search for lower electronic states. rev-vdW-DF2's also tested for a magnet, and the other methods have spin only where it found one. Free molecules and solids were relaxed in rev-vdW-DF2 too, in cells and meshes of their own, and each method has one cutoff for them and the slab. Atoms count as bonded within 1.22 times the sum of their covalent radii plus 0.1 Å, and hollows of different stacking aren't told apart. Wavenumbers are with the slab held still, so by the reduced mass the stretch of a bond to one of its atoms is too low, by up to about half where that atom is much the lighter.", "search": "The learned potential PET-MAD relaxed 40 starts, which were made by docking it at random sites. It then tried 16 changes to the lowest. Another learned potential relaxed 96 more starts. DFT relaxed 3 of the proposed structures.", "known_errors": ["Against 9 binding energies of H, O and small molecules on Ru, Rh and Ir, derived from measurements, the mean absolute error was 0.33 eV (29% of the mean size) in rev-vdW-DF2, 0.49 (43%) in r²SCAN+rVV10, 0.33 (29%) in optB88-vdW and 0.29 (25%) in RPBE. In rev-vdW-DF2, all of them were too strong. RPBE's error is mostly that of NH₃ and two alkanes, which it binds too weakly or not at all. In rev-vdW-DF2, 7 differences between them of over 0.2 eV (0.61 on average) were 25% off, and 100% had the right sign. So rev-vdW-DF2 missed our pass mark (0.2 eV and 25%, with differences under 50% off and 85% right in sign). Trends between faces are barely tested. No measured case had a halogen, a precursor or a large ligand, or was on Mo or a compound.", "A random 75 early fragments were searched again, about three times as hard and from another seed. In rev-vdW-DF2 that found a state over 0.1 eV lower (3% of a mean formation energy) in 6 of them, by at most 0.8 eV. The larger ones among them had had about 50 to 65 starts on PET-MAD, where later ones have 112."], "formation_energy_eV": {"reaction": "CH4(g) + NH3(g) → CH2N* + 2.5 H2(g)", "rev-vdW-DF2": 0.55, "r²SCAN+rVV10": 0.75, "optB88-vdW": 0.47, "RPBE": 1.4, "range": "0.93 eV, 117% of their mean size (0.28 eV without RPBE)", "signs": "agree"}, "in_rev-vdW-DF2": {"bonded": "C to 1 Hf; N to 2 Hf and 1 Si", "bonds_to_the_slab_Å": {"C1–Hf(s)": [2.33], "N4–Si(s)": [1.82], "N4–Hf(s)": [2.15, 2.32]}, "own_bonds_Å": {"C1–H2": 1.1, "C1–H3": 1.1, "C1–N4": 1.41}, "bader_charge_e": -1.53, "bader_charges_e": {"C1": 0.06, "H2": 0.03, "H3": 0.02, "N4": -1.65}, "work_function_eV": {"clean": 4.4, "with_it": 4.42}, "d_band_centre_of_the_bonded_atoms_when_clean_eV": 1.42, "largest_move_of_a_slab_atom_Å": 0.19, "wavenumbers_cm-1": "190 264 392 420 473 552 768 1115 1137 1415 2966 3055", "poses_and_their_eV_above_it_on_the_structures_mesh": [["C to 1 Hf; N to 2 Hf and 1 Si", 0.0], ["C to 1 Hf; N to 2 Hf and 1 Si", 0.05], ["C to 1 Hf; N to 2 Hf and 1 Si", 0.2]], "structure_Å": "C1 0.00 0.00 1.74; H2 -0.10 -0.98 2.21; H3 -0.12 0.85 2.41; N4 1.01 0.10 0.76; Hf(s) -1.03 0.23 -0.34; Hf(s) 1.92 -1.09 -0.79; Si(s) 1.29 1.72 0.00"}, "run_times": ["a search for a fragment's poses with the learned potential PET-MAD (52 atoms): 115 s on 16 vCPUs (AMD EPYC).", "relaxations with a learned potential, and not DFT (52 atoms): 9 s on one shared H100.", "rev-vdW-DF2 relaxation of a slab, 4 runs (48 to 52 atoms): 69 to 155 s each on 16 vCPUs (AMD EPYC, Intel Xeon).", "rev-vdW-DF2 single point on a slab, with a search for lower electronic states, 3 runs (48 to 52 atoms): 25 to 346 s each on 16 vCPUs (AMD EPYC, Intel Xeon).", "r²SCAN+rVV10 single point on a slab, with a search for lower electronic states, 2 runs (48 to 52 atoms): 90 to 99 s each on 16 vCPUs (AMD EPYC).", "optB88-vdW single point on a slab, with a search for lower electronic states, 2 runs (48 to 52 atoms): 50 to 95 s each on 16 vCPUs (AMD EPYC, Intel Xeon).", "RPBE single point on a slab, with a search for lower electronic states, 2 runs (48 to 52 atoms): 24 to 61 s each on 16 vCPUs (AMD EPYC, Intel Xeon).", "rev-vdW-DF2 force constants of an adsorbate by finite differences in the DFT code (52 atoms): 401 s on 16 vCPUs (AMD EPYC)."]}